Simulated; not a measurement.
{"formula": "NaAu(NO3)4", "space_group": "P2_1/c", "property": "electric field gradients and quadrupole couplings", "method": {"name": "r²SCAN", "program": "dft", "known_error": "These runs use's own PAW data, which differ from the ground state's."}, "notes": ["The gradients are for atoms at rest. Vzz is the tensor's principal value of largest size. A coupling is the size of eQVzz/h, for the isotope's tabulated quadrupole moment Q (Stone, IAEA, INDC(NDS)-0833, 2021). A site's number counts its element's sites in the structure's order.", "Spin–orbit coupling is left out, which can move the gradients at and beside Au. In our tests it moved some heavy elements' by next to nothing, and Bi's in Bi₂Se₃ by over half.", "The remaining notes are on the crystal's structure and ground state.", "In our tests on compounds of Rh, Ir, Pd, Pt or Au with oxygen or a halogen, the gap in r²SCAN was typically 30 to 50% narrower than HSE06's, which may itself be too wide."], "caution": "Some of these results are doubtful; see the notes after them.", "structure": {"cell": {"a": 8.511, "b": 6.432, "c": 10.187, "beta": 120.55}, "sites": [["Na", "2a", 0, 0, 0], ["Au", "2d", 0.5, 0, 0.5], ["N", "4e", 0.1781, 0.247, 0.3249], ["N", "4e", 0.3168, 0.6295, 0.153], ["O", "4e", 0.0478, 0.1962, 0.705], ["O", "4e", 0.2023, 0.729, 0.1645], ["O", "4e", 0.2157, 0.2002, 0.9528], ["O", "4e", 0.2864, 0.1126, 0.3083], ["O", "4e", 0.326, 0.6759, 0.0287], ["O", "4e", 0.4177, 0.0014, 0.7413]], "relaxed_in": "r²SCAN", "starting_structure": "a guess, made by putting other elements into another crystal's structure, and relaxing or resizing it with learned potentials"}, "values": {"sites": {"Na": {"Vzz_1e21_V_per_m2": 0.95, "asymmetry": 0.71, "isotope": "23Na", "quadrupole_coupling_size_MHz": 2.38, "highest_NQR_line_MHz": 1.29}, "Au": {"Vzz_1e21_V_per_m2": 8.11, "asymmetry": 0.36, "Vzz_axis": "at 88° to its shortest bond (to O)", "isotope": "197Au", "quadrupole_coupling_size_MHz": 107, "highest_NQR_line_MHz": 54.8}, "N1": {"Vzz_1e21_V_per_m2": 1.54, "asymmetry": 0.31, "isotope": "14N", "quadrupole_coupling_size_MHz": 0.759, "highest_NQR_line_MHz": 0.628}, "N2": {"Vzz_1e21_V_per_m2": 1.63, "asymmetry": 0.25, "isotope": "14N", "quadrupole_coupling_size_MHz": 0.806, "highest_NQR_line_MHz": 0.656}, "O1": {"Vzz_1e21_V_per_m2": -19.3, "asymmetry": 0.99, "isotope": "17O", "quadrupole_coupling_size_MHz": 11.9, "highest_NQR_line_MHz": 3.16}, "O2": {"Vzz_1e21_V_per_m2": 19.7, "asymmetry": 0.93, "isotope": "17O", "quadrupole_coupling_size_MHz": 12.2, "highest_NQR_line_MHz": 3.26}, "O3": {"Vzz_1e21_V_per_m2": 19.7, "asymmetry": 0.99, "isotope": "17O", "quadrupole_coupling_size_MHz": 12.2, "highest_NQR_line_MHz": 3.24}, "O4": {"Vzz_1e21_V_per_m2": 21.1, "asymmetry": 0.43, "isotope": "17O", "quadrupole_coupling_size_MHz": 13.1, "highest_NQR_line_MHz": 3.79}, "O5": {"Vzz_1e21_V_per_m2": 20.9, "asymmetry": 0.47, "isotope": "17O", "quadrupole_coupling_size_MHz": 12.9, "highest_NQR_line_MHz": 3.72}, "O6": {"Vzz_1e21_V_per_m2": -20.2, "asymmetry": 0.89, "isotope": "17O", "quadrupole_coupling_size_MHz": 12.5, "highest_NQR_line_MHz": 3.36}}}, "ground_state": {"method": "r²SCAN", "program": "dft", "energy_above_hull_meV_per_atom": 0, "magnetic_order": "none"}, "notes_on_the_results": {"notes": ["By Löwdin's projections in the DFT code, Au's d orbitals hold 9.00 electrons, and dxy + dx²−y² − (dxz + dyz)/2 − dz² is −0.65, with z along the axis of Vzz. These counts move charge from anions to cations, so they compare only between sites with like neighbours, and to about 0.03 electron. A positive imbalance makes Vzz more positive, but uneven p orbitals, which aren't counted, often outweigh it.", "The gradient at Au is less sure than the known error says. Those of linear gold(I) were 11 to 38% too small, and those of square-planar gold(III) up to 1.9 mm/s off, most of all where the measured one is near zero.", "Where the asymmetry is near 1, Vzz's sign and axis say little."]}, "run_times": {"this_property": ["r²SCAN single point with electric field gradients (36 atoms, 90 k-points): 70 s on 4 vCPUs (Intel Xeon).", "r²SCAN single point (36 atoms, 90 k-points): 39 s on 16 vCPUs (Intel Xeon).", "Together these used 15 vCPU-minutes."]}}